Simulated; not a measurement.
{"formula": "MgGa2GeN4", "space_group": "I-42m", "property": "point defect", "of": {"defect": "Fe on Mg's site"}, "method": {"name": "r²SCAN supercell at one k-point, searched from several starting structures in PBEsol, corrected for its size, and set against HSE06's band edges", "program": "VASP 6.6.1, with our DFT code for the band edges and the permittivity, and pydefect 0.10.1 for the correction", "known_error": "Twenty-nine levels of Ti to Cu, nearly all in tetrahedral semiconductors, were 0.2 eV from measured ones on average, but both in gaps of over 3.5 eV were 0.8 too high; formation energies were 0.5 eV off for Schottky and Frenkel pairs, nearly all in halides, and a like calculation of neutral oxygen vacancies was 0.8 eV off."}, "notes": ["Charges from +4 to −2 were calculated, in a supercell of 80 atoms whose images lie 9.9 Å apart. There, at one mean-value k-point, away from Γ, VASP relaxed 33 defect structures with PBEsol, and then, with r²SCAN, the best at each charge that the defect held. A relaxation stops, often at its first step in the second functional, once it is predicted to gain under 4 meV more in the first or 8 meV in the second, and that gain is counted. One that runs out of steps may have up to 50 meV left. The size correction (after Kumagai and Oba) uses a static permittivity of 9.1 to 9.7 by axis.", "An electron that might trap itself beside it wasn't sought. Only the nearest neighbours are listed, so longer bonds may be left out.", "The remaining notes are on the crystal's structure and ground state.", "The gap in r²SCAN is typically 20 to 30% too narrow, by our tests."], "caution": "Some of these results are doubtful; see the notes after them.", "structure": {"cell": {"a": 4.574, "c": 8.815}, "sites": [["Mg", "2a", 0, 0, 0], ["Ga", "4d", 0, 0.5, 0.25], ["Ge", "2b", 0, 0, 0.5], ["N", "8i", 0.2319, 0.2319, 0.3742]], "relaxed_in": "r²SCAN", "starting_structure": "a calculated one from the Alexandria database"}, "values": {"stable_charges": null, "transition_levels": null, "formation_energy_with_fermi_level_at_valence_band_top_eV": null, "formation_energy_with_fermi_level_in_mid_gap_eV": null}, "ground_state": {"method": "r²SCAN", "program": "our DFT code", "energy_above_hull_meV_per_atom": 24, "magnetic_order": "none"}, "notes_on_the_results": {"notes": ["The band edges are HSE06's, by our DFT code, 3.4 eV apart. Aligned by the mean electrostatic potential, HSE06's valence-band top lies 0.57 eV below r²SCAN's, and its conduction-band bottom 0.24 eV above r²SCAN's, whose gap is 2.62 eV with the supercell's settings. Unless it is said below, a deep level stays put while those edges move, so its depth changes by that edge's shift.", "The defect's levels aren't settled, since at a charge of −2 a run didn't finish or didn't settle.", "The study goes on without counting those runs of the defect, so none of the numbers below is settled. As the Fermi level rises through the gap, the defect's charge goes from +2 to +1, then 0. (+2/+1) lies 0.04 eV above the valence-band top and 3.39 eV below the conduction-band bottom. (+1/0) lies 2.18 eV above the valence-band top and 1.24 eV below the conduction-band bottom.", "At a charge of 0, with four unpaired electrons and 92% of the atoms' spin on one Fe, it has 4 N at 2.03 Å, where Mg had 4 N at 2.06 Å. At a charge of +1, with five unpaired electrons and 84% of the atoms' spin on one Fe, it has 4 N at 1.97 Å, where Mg had 4 N at 2.06 Å. At a charge of +2, with four unpaired electrons and 88% of the atoms' spin on one Fe, it has 4 N at 1.92 Å, where Mg had 4 N at 2.06 Å.", "Formation energy, not settled: 1.40 eV with the Fermi level in mid-gap (−0.35 eV at the valence-band top and 1.87 eV at the conduction-band bottom), under the conditions of growth that favour the defect most, with chemical potentials, counted from the elements at 0 K, of −0.10 eV for Fe and −0.88 eV for Mg, in equilibrium with elemental Ge, N₂ gas at 1000 K and 1 bar, solid MgGeN₂ from the Materials Project and solid Fe₃Ge from the Materials Project. Where the energy is below zero, the defect would form until it had moved the Fermi level. These energies put the crystal 24 meV per atom above its competing phases of other formulas, which is within the functional's error, so it is taken as level with them, which narrows the chemical potentials' range or fixes them.", "At a charge of 0 the defect can capture a hole from the valence-band top, which frees 2.18 eV. Its luminescence isn't settled, since its levels aren't, so these numbers are only for information. The atoms then move, by 0.9 amu^½ Å in mass-weighted distance, and give 0.40 eV to phonons, so the emission peaks at 1.78 eV. Of that relaxation, 0.17 eV is the correction for the cell's size, mostly for the ions' polarisation beyond it. The motion and its forces are only those within the cell. By the forces that set off that motion, the phonons' mean energy is 75 meV, and so the Huang–Rhys factor is 5.4. That makes the band 0.41 eV wide at half its height in the cold, and 0.43 eV at 300 K. The two states' parabolas cross 2.0 eV up, which is the classical barrier to capture without light. Any error in HSE06's gap passes into these energies.", "At a charge of −2 at least one starting structure didn't settle, or rearranged the whole cell, and is left out. Where Fe has a partly filled d or f shell, its levels are less sure, since r²SCAN misplaces such a shell. That near the valence-band top, and at so high a charge, (+2/+1) may not lie in the gap at all, given the error of the correction for the cell's size."]}, "run_times": {"this_property": ["Our DFT code, r²SCAN single point (8 atoms, 5×5×5 k-mesh): 6 s on 4 vCPUs (AMD EPYC).", "Our DFT code, HSE06 single point with band energies (8 atoms, 5×5×5 k-mesh, bands at 1 k-point): 22 s on 16 vCPUs (AMD EPYC).", "Our DFT code, r²SCAN single point with band energies (8 atoms, 245 k-points, bands at 4 k-points): 7 s on 4 vCPUs (AMD EPYC).", "Our DFT code, r²SCAN DFPT Γ-point phonons, permittivity and Born charges with their ground state (8 atoms, 147 k-points, further k-points of its own for the field's response): 18 s on 16 vCPUs (AMD EPYC).", "pydefect, finite-size charge corrections, 37 runs: 2 to 3 s each on 4 vCPUs (AMD EPYC), summing to 94 s.", "Its runs, timed or not, include those on the perfect crystal, and any on an element, but not those behind its hull of competing phases."]}}